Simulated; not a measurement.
{"what": "The passage of one He atom from the gas through graphene with a six-atom hole (one ring) whose 6 rim atoms are replaced by O.", "series": ["Gases through graphene with a six-atom hole (one ring) whose 6 rim atoms are replaced by O (the gas changes)", "He through openings in graphene (the opening changes)"], "method": "Plane-wave PAW DFT in VASP 6.6.1, with Gaussian smearing of 0.05 eV, and a correction of the energy for the cell's dipole. Structures, and every value that names no other method, are from r²SCAN+rVV10 on a shifted 2×2 k-mesh, at its own lattice constant. Structures, paths and vibrations are on quicker settings (450 eV, coarser grids and softer datasets), and the values under energies are single points at 500 eV. At each minimum and top the next lower total moment was tried too. So was the next higher, if the free guest and the empty sheet have that much, if moments were opposed, or if the gap for turning a spin was under 1.2 eV. Where a low-lying state had two or more unpaired electrons on separate atoms, one start with those opposed was tried as well. The values of HSE06+D3(BJ), rev-vdW-DF2, RPBE+D3(0) are single points at those structures, from r²SCAN+rVV10's lowest spin state and any of another total within 0.4 eV, and not their own minima or saddles. HSE06's coarse exchange grid moves a helium atom's energy with its place, so each of its values counts from the lone atom at that same place. D3 is added by the library dftd3, with no three-body term. Each value under energies includes the change that r²SCAN+rVV10 gave on a shifted 4×4 k-mesh. The periodic cell is neutral, with one guest, and the sheet free-standing, with no substrate or field. Spin is collinear, with no spin–orbit coupling. Energies are static, with no zero-point or thermal terms, except where they say so.", "search": "The learned potential PET-MAD-S 1.6 proposed the structures. It relaxed the gas from 36 random places and turns within the sheet, each at a fixed height and within 3.0 Å of the defect's middle, and from ten above it. From 1 of the lowest of those in which the gas and the sheet stayed whole, it pulled the gas out to both sides, which gave 1 whole way through. r²SCAN+rVV10 followed the lowest from end to end, by our own optimiser: each image was relaxed across the path, with a spring to its proposed place, and the saddles of any highest humps were then converged with no spring. A saddle's order was tested only in the gas's own vibrations. Minima were relaxed in r²SCAN+rVV10 with every atom free and the cell fixed. No way was tried on which the gas comes out in pieces or changes atoms with the sheet, and reactions weren't searched for, so a lower route or minimum may exist.", "lab_check": "This kind missed four of its five marks against measurements, in r²SCAN+rVV10, one of them only for want of two rates. The barriers out of bilayer silica's cage for Ar, Kr and Xe are 1% under, 11% over and 22% over those that we infer from release temperatures on Ru (Zhong et al., Adv. Funct. Mater. 29, 1806583), so their rise from Ar to Xe is 57% too steep. Ten wells on graphene are 19% deeper in all than values scaled from graphite's, and neon's twice as deep. Three wells' heights are within 4%. Of twelve measured limits on rates through perfect sheets, ten are met, and for two we have no rate. We found no measured barrier for a known vacancy, boundary or hole, so those are unchecked.", "known_errors": "The search can miss a lower path or minimum. Eight random cases were searched again, harder and from another seed: seven gave the same within 2 meV, and one a top 16% higher. In cells 1.8 times as large, three cases on graphene and h-BN had tops and wells within 7%. The other functionals are at the main one's lattice constant, so part of their spread is strain. In graphene and h-BN, RPBE gains about 0.8 eV for each Å by which the sheet's bonds lengthen in all, which can be most of a low barrier, and rev-vdW-DF2 a third of that. On the chalcogenides that turns the relaxations' noise into up to 0.01 eV, or all of helium's well. ", "definitions": "Energies count from the free, relaxed gas and the empty sheet, unless they say otherwise. The path runs from above the sheet to below it. A height is that of the gas's centre of mass over the sheet's middle plane, as that lies about the opening. A well is a minimum in which the gas is whole, and none of its atoms lies within 1.2 times their covalent radii's sum of one of the sheet's. A minimum that fails that test counts as bonded, but for a noble gas's. The energy that is simply called the well's is that of the lowest before the path's first hump, or where the faces are alike, of any deeper one after its last, whose mirror image would come first. One within the opening is any between the first and last humps, and can lie outside the sheet. The contacts are the shortest, and the tightest for the atoms' covalent radii, and needn't be whole shells. An element's widening is the mean move, away from the gas and within the sheet's plane, of its atom that is nearest to the gas and any up to 0.3 Å further.", "empty_sheet": {"cell": "C60O6", "lattice_constant_A": 2.456, "faces_are_alike": true, "widest_straight_channel_radius_to_the_nuclei_A": 2.82, "buckling_A": 0.0, "cell_moment_muB": 0, "about": "It was relaxed from the lowest form that an earlier search, in our DFT code, had found from starts near the plain cut. One whose atoms have hopped to other sites could be lower.", "largest_move_as_the_opening_relaxed_A": 0.04}, "free_gas": {"moment_muB": 0}, "energies": {"top_over_the_free_gas_eV": {"r²SCAN+rVV10": 0.007, "HSE06+D3(BJ)": 0.001, "rev-vdW-DF2": 0.008, "RPBE+D3(0)": 0.005}, "well_over_the_free_gas_eV": {"r²SCAN+rVV10": -0.017, "HSE06+D3(BJ)": -0.025, "rev-vdW-DF2": -0.026, "RPBE+D3(0)": -0.036}, "top_over_the_well_eV": {"r²SCAN+rVV10": 0.024, "HSE06+D3(BJ)": 0.026, "rev-vdW-DF2": 0.034, "RPBE+D3(0)": 0.041}}, "agreement": {"top_over_the_free_gas": "The 4 functionals span 0.007 eV, and agree on the sign.", "well_over_the_free_gas": "The 4 functionals span 0.019 eV (112% of r²SCAN+rVV10's value), and agree on the sign."}, "the_gas's_vibrations_per_cm": {"about": "Harmonic, with the sheet held still, and negative where imaginary. Those under about 100 are within the noise.", "at_the_top": [115, 149], "along_the_path": -67}, "what_zero_point_energy_would_add_to_the_top_eV": 0.016, "rates": {"about": "Passages a second through one opening, from the gas at 1 bar, by harmonic transition-state theory with no tunnelling: the prefactor times exp(−top/kT). The prefactor has the ideal gas's free energy, and its vibrations and zero-point energy, free and at the top, with the sheet held still and soft or imaginary modes taken as at least 50 cm⁻¹. It counts one saddle, however many alike there are, and assumes that the opening is empty, so it's rough, by a factor of ten or more. A method whose rate would exceed that at which the gas arrives at the channel is left out.", "at_25_C": {"the_gas's_entropy_J_per_mol_K": 126, "log10_of_arrivals_per_s": 9.3, "log10_of_the_prefactor_per_s": 7.7, "log10_of_the_rate_per_s": {"r²SCAN+rVV10": 7.6, "HSE06+D3(BJ)": 7.7, "rev-vdW-DF2": 7.5, "RPBE+D3(0)": 7.6}, "spread_in_decades": 0.1}, "at_400_C": {"the_gas's_entropy_J_per_mol_K": 143, "log10_of_arrivals_per_s": 9.1, "log10_of_the_prefactor_per_s": 7.9, "log10_of_the_rate_per_s": {"r²SCAN+rVV10": 7.8, "HSE06+D3(BJ)": 7.9, "rev-vdW-DF2": 7.8, "RPBE+D3(0)": 7.8}, "spread_in_decades": 0.1}}, "well_before_the_top": {"height_A": 1.75, "from_the_axis_A": 0.04, "closest_contacts_A": ["He to O 3.28", "He to O 3.30", "He to O 3.30", "He to O 3.34", "He to O 3.34", "He to O 3.36"], "bader_charge_e": 0.0, "largest_move_of_a_sheet_atom_A": 0.0, "cell_moment_muB": 0}, "top_of_the_path": {"height_A": -0.02, "from_the_axis_A": 0.0, "closest_contacts_A": ["He to O 2.82", "He to O 2.83", "He to O 2.83", "He to O 2.82", "He to O 2.83", "He to O 2.83"], "bader_charge_e": -0.01, "widening_A": {"O": 0.0}, "largest_move_of_a_sheet_atom_A": 0.0, "cell_moment_muB": 0, "energy_of_deforming_the_sheet_alone_eV": 0.0}, "path": {"about": "In r²SCAN+rVV10 on the quicker settings and the coarser mesh, with the smearing's entropy. Here energies count from the first image, in which the gas is already near the sheet, at about -0.01 eV from the free gas. The images include the saddles that were climbed. The others are only roughly relaxed, on springs, and can lie a few per cent over those. Of two humps that mirror each other only one was climbed.", "images_height_A": [3.0, 2.45, 1.91, 1.36, 0.83, -0.02, -0.81, -1.36, -1.91, -2.45, -3.0], "images_eV": [0.0, 0.0, -0.01, -0.01, 0.0, 0.01, 0.0, -0.01, -0.01, 0.0, 0.0], "saddles": [{"height_A": -0.02, "eV": 0.01}]}, "structures": {"about": "Cartesian positions in Å, from r²SCAN+rVV10, of the guest and then of 24 of the sheet's atoms about its way.", "cell": [[14.737, 0.0, 0.0], [-7.368, 12.762, 0.0], [0.0, 0.0, 14.0]], "empty": ["C -1.21 3.51 0.00", "O 0.00 2.82 0.00", "C -1.23 4.94 0.00", "C 2.43 -2.81 0.00", "O 2.45 -1.41 0.00", "O 2.45 1.41 0.00", "C 3.65 0.70 0.00", "C 1.21 3.51 0.00", "C 2.43 2.81 0.00", "C 1.23 4.94 0.00", "C 3.65 -0.70 0.00", "C 3.66 3.53 0.00", "C -3.66 -3.53 0.00", "C -4.89 1.40 0.00", "C -3.65 0.70 0.00", "C -2.43 -2.81 0.00", "C -1.21 -3.51 0.00", "C -3.65 -0.70 0.00", "O -2.45 -1.41 0.00", "O -2.45 1.41 0.00", "C -3.66 3.53 0.00", "C -2.43 2.81 0.00", "O 0.00 -2.82 0.00", "C 1.21 -3.51 0.00"], "well_before_the_top": ["He 0.04 -0.02 1.75", "C -1.21 3.51 0.00", "O 0.00 2.82 0.00", "C -1.23 4.94 0.00", "C 2.43 -2.81 0.00", "O 2.45 -1.41 0.00", "O 2.45 1.41 0.00", "C 3.65 0.70 0.00", "C 1.21 3.51 0.00", "C 2.43 2.81 0.00", "C 1.23 4.94 0.00", "C 3.65 -0.70 0.00", "C 3.66 3.53 0.00", "C -3.66 -3.53 0.00", "C -4.89 1.40 0.00", "C -3.65 0.70 0.00", "C -2.43 -2.81 0.00", "C -1.21 -3.51 0.00", "C -3.65 -0.70 0.00", "O -2.45 -1.41 0.00", "O -2.45 1.41 0.00", "C -3.66 3.53 0.00", "C -2.43 2.81 0.00", "O 0.00 -2.82 0.00", "C 1.21 -3.51 0.00"], "top_of_the_path": ["He 0.00 0.00 -0.02", "C -1.21 3.51 0.00", "O 0.00 2.83 0.00", "C -1.23 4.94 0.00", "C 2.43 -2.81 0.00", "O 2.45 -1.41 0.00", "O 2.45 1.41 0.00", "C 3.65 0.70 0.00", "C 1.21 3.51 0.00", "C 2.43 2.81 0.00", "C 1.23 4.94 0.00", "C 3.65 -0.70 0.00", "C 3.66 3.53 0.00", "C -3.66 -3.53 0.00", "C -4.89 1.40 0.00", "C -3.65 0.70 0.00", "C -2.43 -2.81 0.00", "C -1.21 -3.51 0.00", "C -3.65 -0.70 0.00", "O -2.45 -1.41 0.00", "O -2.45 1.41 0.00", "C -3.66 3.53 0.00", "C -2.43 2.81 0.00", "O 0.00 -2.83 0.00", "C 1.21 -3.51 0.00"]}, "run_times": ["r²SCAN+rVV10 relaxations of the perfect sheet's unit in VASP, at eight lattice constants (2 atoms): 292 s on 8 vCPUs (AMD EPYC).", "r²SCAN+rVV10 relaxation in VASP, with any trials of other spin states, 5 runs (66 to 67 atoms): 358 to 1,261 s each on 16 vCPUs (AMD EPYC).", "a search for resting places and paths, by the learned potential PET-MAD-S 1.6 (67 atoms): 82 s on 8 vCPUs (Intel Xeon).", "r²SCAN+rVV10 relaxation of one image across its path, in VASP, 12 runs (67 atoms): 210 to 499 s each on 16 vCPUs (AMD EPYC, Intel Xeon).", "r²SCAN+rVV10 search for a saddle in VASP, with the guest's vibrations and any trials of other spin states there (67 atoms): 1,075 s on 16 vCPUs (AMD EPYC).", "single points in VASP, with any trials of other spin states, by r²SCAN+rVV10, rev-vdW-DF2, RPBE+D3(0), 3 runs (66 to 67 atoms): 2,959 to 3,159 s each on 16 vCPUs (AMD EPYC, Intel Xeon).", "single points in VASP, with any trials of other spin states, by r²SCAN+rVV10, HSE06+D3(BJ), 3 runs (66 to 67 atoms): 1,562 to 1,724 s each on 32 vCPUs (AMD EPYC).", "single points in VASP, with any trials of other spin states, by r²SCAN+rVV10, HSE06+D3(BJ), 3 runs (1 atoms): 79 to 85 s each on 8 vCPUs (AMD EPYC).", "single points in VASP, with any trials of other spin states, by r²SCAN+rVV10 (66 atoms): 470 s on 16 vCPUs (Intel Xeon).", "single points in VASP, with any trials of other spin states, by r²SCAN+rVV10, rev-vdW-DF2, RPBE+D3(0) (1 atoms): 152 s on 8 vCPUs (AMD EPYC).", "single points in VASP, with any trials of other spin states, by r²SCAN+rVV10 (1 atoms): 49 s on 8 vCPUs (AMD EPYC)."]}